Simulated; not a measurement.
{"formula": "Zr6CCl14", "space_group": "Cmce", "property": "spin–orbit splittings at the band edges", "method": {"name": "r²SCAN with spin–orbit coupling", "program": "dft", "known_error": "In our tests on 11 semiconductors with no atom heavier than tellurium, r²SCAN's split-off energies were typically 5% under the measured ones (in Carrier and Wei, arXiv:cond-mat/0403409), while its gaps are usually too narrow, and its spin splittings have had only one test against measurement (Sakano et al., arXiv:1205.3005)."}, "notes": ["The bands, and so the gap, were made self-consistent with spin–orbit coupling, with no atom moved.", "The crystal has an inversion, which with time reversal keeps every level twofold, so no band's spins are split.", "Coordinates of k are in the reciprocal axes of the conventional cell.", "The remaining notes are on the crystal's structure and ground state.", "The gap of a halide in r²SCAN is typically 25 to 35% too narrow, by our tests."], "values": {"r²SCAN_gap_without_the_coupling_eV": 1.46, "r²SCAN_gap_with_the_coupling_eV": 1.45, "valence_top_at": "Γ", "conduction_bottom_at": "zone-boundary point k = (1, 0, 0)", "valence_spin_splitting_meV": 0, "valence_spin_splitting_coefficient_α_eV_Å": 0, "conduction_spin_splitting_meV": 0, "conduction_spin_splitting_coefficient_α_eV_Å": 0}, "structure": {"cell": {"a": 14.171, "b": 12.741, "c": 11.577}, "sites": [["Zr", "8f", 0, 0.1466, 0.106], ["Zr", "16g", 0.1157, 0.0696, 0.8829], ["C", "4a", 0, 0, 0], ["Cl", "8d", 0.2504, 0, 0], ["Cl", "8e", 0.25, 0.3493, 0.25], ["Cl", "8f", 0, 0.1579, 0.7376], ["Cl", "16g", 0.1237, 0.0883, 0.2486], ["Cl", "16g", 0.1243, 0.242, 0.991]], "relaxed_in": "r²SCAN", "starting_structure": "a measured one from the Crystallography Open Database"}, "ground_state": {"method": "r²SCAN", "program": "dft", "energy_above_hull_meV_per_atom": 0, "magnetic_order": "none"}, "notes_on_the_results": {"notes": ["Without the coupling, neither edge is a threefold level that lies clear of the other bands, so no split-off energy is given."]}, "run_times": {"this_property": ["r²SCAN+SOC single point with band energies (42 atoms, 8 k-points, with a search for the band edges over many further k-points): 57 s on 16 vCPUs (AMD EPYC)."]}}